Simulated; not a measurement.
{"formula": "K4B10O15(OH)4", "space_group": "C2/c", "property": "point defect", "of": {"defect": "O vacancy", "site": ["O", "8f", 0.019, 0.2063, 0.6299]}, "method": {"name": "DD-RSH-CAM supercell at one k-point, with the atoms held where r²SCAN left them after a search in PBEsol, and corrected for its size", "program": "VASP 6.6.1, with our DFT code for the band gap and the permittivities, and pydefect 0.10.1 for the correction", "known_error": "Seven anion vacancies' levels were 0.2 eV from measured ones on average."}, "notes": ["Only the nearest neighbours are listed, so longer bonds may be left out.", "In our tests on nine oxides of Zn, Cd or main-group metals, DD-RSH-CAM's gap was always wider than the measured one, by 0.7 eV on average. So this gap may be too wide, and levels may lie nearer one edge or both than is given.", "The remaining notes are on the crystal's structure and ground state.", "The gap in r²SCAN is typically 20 to 30% too narrow, by our tests."], "caution": "Some of these results are doubtful; see the notes after them.", "values": {"host_band_gap_eV": 10.01, "stable_charges": [2, 0], "further_charges_may_be_stable": true, "transition_levels": [{"charges": "+2/0", "above_valence_band_eV": 6.26, "below_conduction_band_eV": 3.76}]}, "structure": {"cell": {"a": 18.021, "b": 6.852, "c": 13.239, "beta": 95.19}, "sites": [["K", "8f", 0.0611, 0.1333, 0.4326], ["K", "8f", 0.2162, 0.3907, 0.347], ["H", "8f", 0.0625, 0.3428, 0.2239], ["H", "8f", 0.1684, 0.0912, 0.8451], ["B", "8f", 0.036, 0.34, 0.83], ["B", "8f", 0.0828, 0.1569, 0.6879], ["B", "8f", 0.109, 0.3909, 0.9977], ["B", "8f", 0.1303, 0.1645, 0.1453], ["B", "8f", 0.2259, 0.4038, 0.0993], ["O", "4e", 0, 0.5392, 0.25], ["O", "8f", 0.019, 0.2063, 0.6299], ["O", "8f", 0.0731, 0.4598, 0.9104], ["O", "8f", 0.0887, 0.2327, 0.0495], ["O", "8f", 0.0939, 0.2267, 0.233], ["O", "8f", 0.0957, 0.2191, 0.7866], ["O", "8f", 0.136, 0.0474, 0.6455], ["O", "8f", 0.1739, 0.4949, 0.0317], ["O", "8f", 0.2049, 0.0123, 0.8883], ["O", "8f", 0.2089, 0.2414, 0.1503]], "relaxed_in": "r²SCAN", "starting_structure": "a measured one from the Crystallography Open Database"}, "ground_state": {"method": "r²SCAN", "program": "our DFT code", "energy_above_hull_meV_per_atom": 0, "magnetic_order": "none"}, "notes_on_the_results": {"notes": ["Charges from +2 to 0 were calculated, in a supercell of 148 atoms whose images lie 9.6 Å apart. There, at one mean-value k-point, away from Γ, VASP relaxed ten defect structures with PBEsol, and then, with r²SCAN, the best at each charge that the defect held. A relaxation stops, often at its first step in the second functional, once it is predicted to gain under 4 meV more in the first or 8 meV in the second, and that gain is counted. One that runs out of steps may have up to 50 meV left. The size correction (after Kumagai and Oba) uses a static permittivity of 4.8 to 5.6 by axis. Of two sites it is on the one that is lowest at a charge of +2, by 1.16 eV in PBEsol. Its other charges were started only there, and on another site its levels may differ. Of the ten sites that O has, only three were calculated.", "VASP then ran DD-RSH-CAM on three of the defect's structures and on the perfect cell, with the atoms held. Those are the states that were stable in r²SCAN or might become so, and the hybrid hasn't tested any other charge. The valence-band top is the perfect cell's highest level, moved by r²SCAN's step from its k-point to the true top, and the gap of 10.0 eV is DD-RSH-CAM's by our DFT code. DD-RSH-CAM's share of exact exchange falls from 100% at short range to 43% at long range, which is the inverse of the crystal's electronic permittivity, and is half way between at 0.3 Å.", "As the Fermi level rises through the gap, the defect's charge goes from +2 to 0. (+2/0) lies 6.26 eV above the valence-band top and 3.76 eV below the conduction-band bottom. It takes more than one electron at once (negative U), and there the charge +1 lies 0.97 eV higher. No negative state was found to be stable in the gap.", "Counting from the valence-band top, the study from r²SCAN's energies, in HSE06's gap of 7.0 eV, has (+2/0) at 3.82 eV. That puts (+2/0) 3.19 eV below HSE06's conduction-band bottom.", "At a charge of +2, one B atom nearby moves 1.1 Å away from the site, and then has 3 O at 1.34 to 1.41 Å. At a charge of 0, its 2 nearest B (at first 1.37 to 1.48 Å away) move about 0.25 Å inwards.", "At a charge of +2, DD-RSH-CAM leaves a force of 1.9 eV/Å, net of any in the perfect cell, on an atom, so that state might gain up to some tenths of an eV by relaxing.", "It didn't settle on every site, so a lower one may have been missed. No run was made at a negative charge, since the search stops where PBEsol shows no level of the defect's own for more electrons, so such a state isn't ruled out."]}, "run_times": {"this_property": ["Our DFT code, r²SCAN DFPT permittivity and Born charges with their ground state (74 atoms, 15 k-points, further k-points of its own for the field's response): 52 s on 16 vCPUs (Intel Xeon).", "Our DFT code, RPA@r²SCAN dielectric matrix at one q-point with its ground state (74 atoms, 3 k-points, 3,396 empty bands, 100 eV screening cutoff): 6.5 min on 16 vCPUs (Intel Xeon).", "Our DFT code, DD-RSH-CAM single point (74 atoms, 9 k-points): 2.6 min on 32 vCPUs (Intel Xeon).", "Our DFT code, DD-RSH-CAM's screened stand-in single point with band energies (74 atoms, 9 k-points, bands at 1 k-point): 3.8 min on 32 vCPUs (Intel Xeon).", "Our DFT code, r²SCAN single point (74 atoms, 15 k-points): 25 s on 16 vCPUs (Intel Xeon).", "Our DFT code, HSE06 single point with band energies (74 atoms, 9 k-points, bands at 1 k-point): 3.9 min on 32 vCPUs (Intel Xeon).", "Our DFT code, r²SCAN single point with band energies (74 atoms, 30 k-points, bands at 4 k-points): 21 s on 16 vCPUs (Intel Xeon).", "Our DFT code, r²SCAN DFPT Γ-point phonons, permittivity and Born charges with their ground state (74 atoms, 15 k-points, further k-points of its own for the field's response): 6.8 min on 16 vCPUs (Intel Xeon).", "pydefect, finite-size charge corrections, 9 runs: 2 to 4 s each on 4 vCPUs (AMD EPYC), summing to 29 s.", "Its runs, timed or not, include those on the perfect crystal, and the semilocal search for the defect's structures."]}}